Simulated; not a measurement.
{"material": "ErPt₃ on Si(111)", "family": "metallic compounds on silicon and germanium", "design": {"semiconductor": "Si", "face": "(111)", "contact": "ErPt3"}, "name": "ErPt₃ on Si(111)", "semiconductor": "Si", "semiconductor_face": "(111)", "contact": "ErPt3", "contact_structure": "relaxed from COD 1524324", "contact_space_group": "Pm-3m", "spin": "none, so any magnetic order is left out", "terminating_element": null, "segregated_element": null, "method": "Periodic cells of alternating semiconductor and contact, each with two interfaces and its own orientation of the contact, which takes the strain. The learned potential PET-MAD chose each cell's endings and arrangement. Our DFT code then relaxed all but the semiconductor's middle in r²SCAN (PAW, 480 eV). A barrier joins r²SCAN's Fermi level to the bulk's HSE06 band edges through the electrostatic potential in that middle, with spin–orbit coupling in the valence edge. It and the interface energy are means of the cell's two interfaces. The interface energy is against the bulk semiconductor and the strained contact, whose strain energy is the learned potential's, at the chemical potentials given, which are in the middle of any range that is left free, and against the pure element for any added atoms. That with no reservoir has each cell at the potentials that favour it least, of those that the two crystals allow. A relaxation has settled once its forces are under 0.12 eV/Å and the next step promises under 0.03 eV, or once they are under 0.35 eV/Å and two steps have gained under 0.03 eV.", "check_against_measurements": {"summary": "This method failed its comparison with measurements on such contacts. Against published barriers of 12 compound contacts on Si and Ge, half of them sputtered nitrides and most with one reading, it was 0.30 eV off (root mean square). The difference between two contacts was 0.36 eV off, which is worse than the 0.26 eV of predicting none, and had the right sign in only 7 of 18 pairs that differ by 0.2 eV or more. Three of the nitrides, including the worst miss, had an amorphous layer at the interface, which the calculation lacks, but it fails without them too. SiGe and interface energies are unchecked. So these values are this method's, and aren't known to be a real contact's.", "properties": {}}, "known_limit": "Where our DFT code holds a lanthanide's 4f shell in the core, it uses pslibrary's PAW files with an added f projector. That projector was set by agreement with VASP, so a repeat in VASP isn't wholly independent.", "notes": ["the 4f electrons of Er are held in the core, as for a trivalent atom", "every interface is clean and at 0 K; the search lets the outer 3 to 4 Å of each crystal mix, which for a reactive metal can take up most or all of the contact, as that may be only 11 Å thick", "the search is short and can miss the lowest arrangement, and the barriers have no image lowering or band bending", "the k-mesh is shifted to leave out the zone's centre, so states at a band's very edge aren't sampled; a negative barrier means that the Fermi level lies in the band, and its size is rough", "VASP supplied the band edges' small steps from the k-mesh to the true extrema, and the spin–orbit shift", "the learned potential was given Y in place of Er"], "caution": "Some of these results are doubtful; see the notes after them.", "electron_barrier_eV": 0.67, "hole_barrier_eV": 0.45, "hse06_band_gap_eV": 1.12, "interface_energy_J_per_m2": -0.07, "interface_energy_with_no_reservoir_J_per_m2": -0.04, "values_are": "means over the cells", "cells_without_a_result": 0, "barrier_standard_error_eV": 0.08, "barrier_standard_error_is": "from the 0.14 eV by which such a contact's cells usually scatter", "chemical_potentials_against_the_elements_eV": {"Si": 0.0, "Er": -2.31, "Pt": -0.77}, "cells": [{"contact_face": "(111)", "contact_strains_percent": [2.2, 2.2], "area_angstrom2": 89.7, "formula": "Er18Pt55Si112", "electron_barrier_eV": 0.75, "hole_barrier_eV": 0.37, "interface_energy_J_per_m2": -0.23, "rough_electron_barriers_at_the_semiconductors_upper_and_lower_faces_from_the_field_in_its_middle_eV": [0.69, 0.8], "k_mesh": [4, 4, 1], "largest_force_eV_per_angstrom": 0.111, "relaxation_settled": true, "thickest_mixed_layer_angstrom": 4.0, "contact_atoms": 73, "contact_atoms_over_3.6_angstrom_from_the_semiconductors": 30, "structure_from_the_learned_potential": {"lattice_angstrom": [[-1.923, 9.993, 0.0], [-7.693, -6.662, 0.0], [-0.605, 2.744, 39.292]], "species": ["Pt", "Pt", "Pt", "Pt", "Er", "Pt", "Er", "Pt", "Er", "Pt", "Pt", "Pt", "Si", "Si", "Pt", "Pt", "Pt", "Er", "Er", "Er", "Pt", "Pt", "Si", "Pt", "Pt", "Si", "Si", "Si", "Pt", "Si", "Si", "Pt", "Si", "Si", "Pt", "Si", "Si", "Si", "Si", "Si", "Si", "Si", "Si", "Si", "Si", "Si", "Si", "Si", "Si", "Si", "Si", "Si", "Si", "Si", "Si", "Si", "Si", "Si", "Si", "Si", "Si", "Si", "Si", "Si", "Si", "Si", "Si", "Si", "Si", "Si", "Si", "Si", "Si", "Si", "Si", "Si", "Si", "Si", "Si", "Si", "Si", "Si", "Si", "Si", "Si", "Si", "Si", "Si", "Si", "Si", "Si", "Si", "Si", "Si", "Si", "Si", "Si", "Si", "Si", "Si", "Si", "Si", "Si", "Si", "Si", "Si", "Si", "Si", "Si", "Si", "Si", "Si", "Si", "Si", "Si", "Si", "Si", "Si", "Si", "Si", "Si", "Si", "Si", "Si", "Si", "Si", "Si", "Pt", "Si", "Si", "Si", "Si", "Si", "Si", "Pt", "Pt", "Pt", "Pt", "Pt", "Pt", "Er", "Pt", "Pt", "Er", "Er", "Si", "Si", "Si", "Si", "Pt", "Pt", "Pt", "Pt", "Er", "Er", "Pt", "Pt", "Pt", "Pt", "Pt", "Er", "Pt", "Pt", "Pt", "Pt", "Pt", "Pt", "Pt", "Pt", "Pt", "Er", "Er", "Er", "Pt", "Pt", "Pt", "Pt", "Pt", "Pt", "Pt", "Pt", "Pt", "Er", "Er", "Er"], "cartesian_positions_angstrom": [[-3.293, 3.5, -16.097], [-2.242, 6.456, -16.047], [-9.042, 2.427, -15.991], [-5.088, -1.97, -16.037], [-7.033, 0.266, -15.926], [-2.187, -1.404, -16.03], [-5.092, 5.798, -15.914], [-6.047, -4.793, -16.027], [-1.31, 1.43, -16.031], [-4.18, 0.841, -15.952], [-5.931, 2.992, -16.076], [-7.846, -2.556, -16.017], [-2.01, 4.61, -14.568], [-7.434, 3.256, -14.391], [-3.456, -2.314, -13.785], [-2.617, 0.337, -13.719], [-5.336, -0.344, -13.63], [-2.49, 7.856, -13.537], [-6.194, -3.276, -13.671], [-4.438, 2.597, -13.454], [-8.091, -1.103, -13.162], [0.153, 0.79, -13.617], [-2.647, 4.828, -12.144], [-7.332, 2.584, -12.088], [-4.738, 5.885, -11.84], [-4.425, -1.777, -11.66], [-1.577, 1.132, -11.786], [-6.037, 0.611, -11.625], [-2.07, -1.165, -11.214], [-7.509, -2.139, -10.997], [-6.759, -5.457, -11.399], [-8.191, 0.169, -10.656], [-6.09, 4.285, -10.749], [-1.757, 3.219, -10.66], [-5.586, -3.566, -10.709], [-3.928, 0.352, -10.542], [-1.713, 9.114, -10.418], [-3.025, 6.775, -10.379], [-5.798, 3.428, -8.414], [-9.56, 3.251, -8.196], [-7.731, 0.009, -8.331], [-1.927, 3.306, -8.284], [-5.763, -3.341, -8.332], [-3.884, 0.045, -8.222], [-3.786, 6.664, -8.171], [-5.82, 1.184, -7.522], [-1.902, 1.081, -7.486], [-3.857, -2.219, -7.496], [-7.677, -2.217, -7.486], [-7.677, 4.465, -7.453], [-3.86, 4.418, -7.485], [-1.884, 7.74, -7.364], [-7.693, -2.221, -5.104], [-1.923, 7.773, -5.104], [-5.77, 1.11, -5.104], [-7.693, 4.442, -5.104], [-1.923, 1.11, -5.104], [-3.846, 4.442, -5.104], [-3.846, -2.221, -5.104], [-5.77, -1.11, -4.318], [-7.693, 2.221, -4.318], [-3.846, 2.221, -4.318], [-5.77, 5.552, -4.318], [-7.693, -4.442, -4.318], [-1.923, 5.552, -4.318], [-1.923, -1.11, -4.318], [-5.77, -1.11, -1.963], [-7.693, 2.221, -1.963], [-3.846, 2.221, -1.963], [-5.77, 5.552, -1.963], [-7.693, -4.442, -1.963], [-1.923, 5.552, -1.963], [-1.923, -1.11, -1.963], [-3.846, 0.0, -1.178], [-5.77, 3.331, -1.178], [-1.923, 3.331, -1.178], [-3.846, 6.662, -1.178], [-5.77, -3.331, -1.178], [-7.693, 0.0, -1.178], [-1.923, 9.993, -1.178], [-3.846, 0.0, 1.178], [-5.77, 3.331, 1.178], [-1.923, 3.331, 1.178], [-3.846, 6.662, 1.178], [-5.77, -3.331, 1.178], [-7.693, 0.0, 1.178], [-1.923, 9.993, 1.178], [-1.923, 1.11, 1.963], [-3.846, 4.442, 1.963], [-7.693, -2.221, 1.963], [-1.923, 7.773, 1.963], [-3.846, -2.221, 1.963], [-5.77, 1.11, 1.963], [-7.693, 4.442, 1.963], [-1.923, 1.11, 4.318], [-3.846, 4.442, 4.318], [-7.693, -2.221, 4.318], [-1.923, 7.773, 4.318], [-3.846, -2.221, 4.318], [-5.77, 1.11, 4.318], [-7.693, 4.442, 4.318], [-7.693, -4.442, 5.104], [-1.923, 5.552, 5.104], [-5.77, -1.11, 5.104], [-7.693, 2.221, 5.104], [-1.923, -1.11, 5.104], [-3.846, 2.221, 5.104], [-5.77, 5.552, 5.104], [-1.939, -1.108, 7.408], [-1.917, 5.54, 7.465], [-5.772, 5.554, 7.452], [-7.662, -4.438, 7.471], [-5.766, -1.156, 7.489], [-3.901, 2.235, 7.487], [-7.685, 2.233, 7.486], [-3.837, 6.691, 8.202], [-1.965, 9.971, 8.189], [-3.836, -0.005, 8.226], [-1.933, 3.292, 8.221], [-7.68, -0.001, 8.241], [-5.735, -3.369, 8.359], [-5.808, 3.386, 8.367], [-0.328, -0.233, 10.496], [-3.569, 6.797, 10.537], [-3.63, 0.121, 10.561], [-7.806, -0.089, 10.582], [-2.001, 3.151, 10.565], [-5.687, -3.766, 10.694], [-6.004, 4.048, 10.695], [-7.636, -2.41, 11.16], [-3.765, 4.611, 11.276], [-5.703, 0.557, 11.53], [-4.851, -1.845, 11.623], [-8.344, 4.256, 11.686], [-1.811, 7.772, 11.779], [-1.902, 1.121, 11.786], [-2.578, -1.657, 12.051], [-6.945, 2.427, 12.271], [-1.493, 3.804, 12.991], [-3.474, 5.783, 13.361], [-4.324, 2.443, 13.523], [-4.764, -0.728, 13.699], [-9.374, 3.45, 13.664], [-7.598, -0.384, 13.675], [-6.157, -3.608, 13.816], [-2.38, -0.212, 14.103], [-2.4, 7.714, 14.284], [-1.25, 1.928, 14.283], [-5.119, 5.146, 14.852], [-5.72, 0.757, 15.962], [-2.89, 1.332, 16.038], [-0.991, -0.856, 16.112], [-6.731, -1.943, 16.114], [-7.592, 2.982, 15.96], [-1.929, 4.219, 16.026], [-8.7, 0.316, 16.178], [-7.582, -4.677, 16.2], [-3.717, 6.479, 16.227], [-4.892, -4.159, 16.284], [-4.739, 3.33, 16.246], [-3.882, -1.493, 16.323], [-6.072, 2.439, 18.514], [-7.991, -3.051, 18.49], [-4.095, 8.042, 18.565], [-8.895, 1.971, 18.5], [-3.128, 3.017, 18.502], [-5.087, -2.542, 18.622], [-7.955, 4.615, 18.522], [-2.168, 5.772, 18.529], [-4.099, 0.256, 18.557], [-1.235, 0.821, 18.589], [-5.063, 5.223, 18.586], [-6.97, -0.29, 18.539], [-9.209, 3.563, 20.927], [-3.45, 4.662, 20.875], [-5.371, -0.904, 20.942], [-2.507, -0.338, 20.925], [-6.368, 4.077, 20.92], [-8.261, -1.43, 20.89], [-1.556, 2.493, 20.902], [-5.382, 6.928, 20.892], [-7.3, 1.369, 20.926], [-4.425, 1.904, 20.897], [-6.373, -3.689, 20.863], [-2.468, 7.447, 20.861]]}, "structure_relaxed_in_r2scan": {"lattice_angstrom": [[-1.923, 9.993, 0.0], [-7.693, -6.662, 0.0], [-0.875, 2.707, 39.05]], "species": ["Pt", "Pt", "Pt", "Pt", "Er", "Pt", "Er", "Pt", "Er", "Pt", "Pt", "Pt", "Si", "Si", "Pt", "Pt", "Pt", "Er", "Er", "Er", "Pt", "Pt", "Si", "Pt", "Pt", "Si", "Si", "Si", "Pt", "Si", "Si", "Pt", "Si", "Si", "Pt", "Si", "Si", "Si", "Si", "Si", "Si", "Si", "Si", "Si", "Si", "Si", "Si", "Si", "Si", "Si", "Si", "Si", "Si", "Si", "Si", "Si", "Si", "Si", "Si", "Si", "Si", "Si", "Si", "Si", "Si", "Si", "Si", "Si", "Si", "Si", "Si", "Si", "Si", "Si", "Si", "Si", "Si", "Si", "Si", "Si", "Si", "Si", "Si", "Si", "Si", "Si", "Si", "Si", "Si", "Si", "Si", "Si", "Si", "Si", "Si", "Si", "Si", "Si", "Si", "Si", "Si", "Si", "Si", "Si", "Si", "Si", "Si", "Si", "Si", "Si", "Si", "Si", "Si", "Si", "Si", "Si", "Si", "Si", "Si", "Si", "Si", "Si", "Si", "Si", "Si", "Si", "Si", "Pt", "Si", "Si", "Si", "Si", "Si", "Si", "Pt", "Pt", "Pt", "Pt", "Pt", "Pt", "Er", "Pt", "Pt", "Er", "Er", "Si", "Si", "Si", "Si", "Pt", "Pt", "Pt", "Pt", "Er", "Er", "Pt", "Pt", "Pt", "Pt", "Pt", "Er", "Pt", "Pt", "Pt", "Pt", "Pt", "Pt", "Pt", "Pt", "Pt", "Er", "Er", "Er", "Pt", "Pt", "Pt", "Pt", "Pt", "Pt", "Pt", "Pt", "Pt", "Er", "Er", "Er"], "cartesian_positions_angstrom": [[-3.341, 3.475, -16.035], [-2.233, 6.424, -15.925], [-9.046, 2.444, -15.911], [-5.11, -1.972, -15.954], [-7.059, 0.258, -15.899], [-2.202, -1.434, -15.951], [-5.111, 5.819, -15.909], [-6.081, -4.785, -15.963], [-1.354, 1.398, -16.003], [-4.249, 0.829, -15.91], [-6.01, 3.011, -15.994], [-7.944, -2.537, -15.897], [-2.164, 4.567, -14.452], [-7.482, 3.326, -14.294], [-3.46, -2.326, -13.711], [-2.641, 0.374, -13.699], [-5.378, -0.329, -13.615], [-2.517, 7.933, -13.5], [-6.226, -3.248, -13.672], [-4.51, 2.534, -13.479], [-8.167, -1.124, -13.209], [0.08, 0.853, -13.59], [-2.758, 4.831, -12.089], [-7.36, 2.604, -11.994], [-4.791, 5.928, -11.687], [-4.529, -1.7, -11.65], [-1.619, 1.128, -11.728], [-6.072, 0.628, -11.605], [-2.146, -1.184, -11.2], [-7.529, -2.123, -11.027], [-6.838, -5.419, -11.37], [-8.237, 0.145, -10.661], [-6.164, 4.297, -10.691], [-1.782, 3.232, -10.637], [-5.599, -3.541, -10.715], [-3.95, 0.421, -10.52], [-1.755, 9.103, -10.442], [-3.027, 6.798, -10.353], [-5.805, 3.412, -8.402], [-9.578, 3.247, -8.204], [-7.736, -0.005, -8.335], [-1.923, 3.318, -8.262], [-5.772, -3.346, -8.317], [-3.875, 0.051, -8.197], [-3.797, 6.679, -8.142], [-5.829, 1.17, -7.524], [-1.896, 1.09, -7.48], [-3.865, -2.217, -7.5], [-7.672, -2.211, -7.483], [-7.69, 4.458, -7.459], [-3.866, 4.422, -7.484], [-1.875, 7.736, -7.361], [-7.693, -2.221, -5.104], [-1.923, 7.773, -5.104], [-5.77, 1.11, -5.104], [-7.693, 4.442, -5.104], [-1.923, 1.11, -5.104], [-3.846, 4.442, -5.104], [-3.846, -2.221, -5.104], [-5.77, -1.11, -4.318], [-7.693, 2.221, -4.318], [-3.846, 2.221, -4.318], [-5.77, 5.552, -4.318], [-7.693, -4.442, -4.318], [-1.923, 5.552, -4.318], [-1.923, -1.11, -4.318], [-5.77, -1.11, -1.963], [-7.693, 2.221, -1.963], [-3.846, 2.221, -1.963], [-5.77, 5.552, -1.963], [-7.693, -4.442, -1.963], [-1.923, 5.552, -1.963], [-1.923, -1.11, -1.963], [-3.846, 0.0, -1.178], [-5.77, 3.331, -1.178], [-1.923, 3.331, -1.178], [-3.846, 6.662, -1.178], [-5.77, -3.331, -1.178], [-7.693, 0.0, -1.178], [-1.923, 9.993, -1.178], [-3.846, 0.0, 1.178], [-5.77, 3.331, 1.178], [-1.923, 3.331, 1.178], [-3.846, 6.662, 1.178], [-5.77, -3.331, 1.178], [-7.693, 0.0, 1.178], [-1.923, 9.993, 1.178], [-1.923, 1.11, 1.963], [-3.846, 4.442, 1.963], [-7.693, -2.221, 1.963], [-1.923, 7.773, 1.963], [-3.846, -2.221, 1.963], [-5.77, 1.11, 1.963], [-7.693, 4.442, 1.963], [-1.923, 1.11, 4.318], [-3.846, 4.442, 4.318], [-7.693, -2.221, 4.318], [-1.923, 7.773, 4.318], [-3.846, -2.221, 4.318], [-5.77, 1.11, 4.318], [-7.693, 4.442, 4.318], [-7.693, -4.442, 5.104], [-1.923, 5.552, 5.104], [-5.77, -1.11, 5.104], [-7.693, 2.221, 5.104], [-1.923, -1.11, 5.104], [-3.846, 2.221, 5.104], [-5.77, 5.552, 5.104], [-1.902, -1.097, 7.423], [-1.927, 5.547, 7.458], [-5.783, 5.586, 7.445], [-7.655, -4.445, 7.478], [-5.771, -1.164, 7.523], [-3.889, 2.221, 7.474], [-7.677, 2.23, 7.468], [-3.84, 6.697, 8.206], [-1.916, 9.978, 8.24], [-3.816, -0.016, 8.214], [-1.934, 3.3, 8.189], [-7.704, 0.0, 8.247], [-5.743, -3.376, 8.394], [-5.79, 3.393, 8.28], [-0.111, -0.079, 10.585], [-3.689, 6.722, 10.545], [-3.542, 0.014, 10.541], [-7.998, -0.076, 10.575], [-2.039, 3.121, 10.517], [-5.87, -3.972, 10.73], [-6.08, 3.982, 10.573], [-7.752, -2.397, 11.27], [-3.88, 4.517, 11.278], [-5.622, 0.305, 11.482], [-5.068, -1.992, 11.525], [-8.11, 4.131, 12.12], [-2.03, 7.821, 11.827], [-1.88, 1.085, 11.737], [-2.817, -1.768, 12.056], [-7.155, 2.045, 11.566], [-1.822, 3.722, 12.925], [-3.683, 5.783, 13.329], [-4.64, 2.326, 13.462], [-5.074, -0.838, 13.67], [-9.686, 3.416, 13.746], [-7.824, -0.362, 13.649], [-6.54, -3.572, 13.827], [-2.689, -0.316, 14.098], [-2.62, 7.666, 14.282], [-1.62, 1.882, 14.26], [-5.42, 5.12, 14.698], [-6.004, 0.725, 15.919], [-3.184, 1.282, 16.001], [-1.287, -0.935, 16.11], [-6.976, -1.97, 16.054], [-7.913, 2.931, 16.037], [-2.18, 4.165, 16.01], [-8.934, 0.241, 16.128], [-7.881, -4.749, 16.13], [-3.994, 6.368, 16.136], [-5.146, -4.23, 16.181], [-5.051, 3.321, 16.116], [-4.149, -1.566, 16.275], [-6.353, 2.376, 18.41], [-8.277, -3.112, 18.384], [-4.377, 7.97, 18.456], [-9.197, 1.893, 18.437], [-3.425, 2.961, 18.379], [-5.388, -2.606, 18.5], [-8.246, 4.58, 18.429], [-2.464, 5.714, 18.44], [-4.382, 0.198, 18.45], [-1.523, 0.768, 18.504], [-5.361, 5.158, 18.48], [-7.252, -0.342, 18.463], [-9.51, 3.525, 20.805], [-3.764, 4.596, 20.73], [-5.672, -0.946, 20.802], [-2.785, -0.402, 20.797], [-6.666, 4.042, 20.777], [-8.563, -1.472, 20.764], [-1.848, 2.43, 20.762], [-5.684, 6.876, 20.75], [-7.602, 1.311, 20.807], [-4.716, 1.844, 20.75], [-6.674, -3.718, 20.725], [-2.771, 7.395, 20.741]]}}, {"contact_face": "(111)", "contact_strains_percent": [0.3, 0.3], "area_angstrom2": 115.3, "formula": "Er24Pt72Si150", "electron_barrier_eV": 0.66, "hole_barrier_eV": 0.46, "interface_energy_J_per_m2": 0.0, "k_mesh": [4, 4, 1], "largest_force_eV_per_angstrom": 0.083, "relaxation_settled": true, "thickest_mixed_layer_angstrom": 4.2, "contact_atoms": 96, "contact_atoms_over_3.6_angstrom_from_the_semiconductors": 45, "structure_from_the_learned_potential": {"lattice_angstrom": [[11.539, 0.0, 0.0], [-5.77, 9.993, 0.0], [-7.467, 3.064, 40.961]], "species": ["Pt", "Er", "Pt", "Pt", "Er", "Er", "Pt", "Pt", "Pt", "Pt", "Pt", "Er", "Pt", "Pt", "Pt", "Pt", "Si", "Si", "Pt", "Pt", "Pt", "Pt", "Er", "Pt", "Pt", "Er", "Pt", "Er", "Er", "Pt", "Pt", "Si", "Pt", "Si", "Si", "Si", "Si", "Pt", "Pt", "Si", "Si", "Si", "Si", "Si", "Si", "Si", "Si", "Si", "Si", "Si", "Si", "Si", "Si", "Si", "Si", "Si", "Si", "Si", "Si", "Si", "Si", "Si", "Si", "Si", "Si", "Si", "Si", "Si", "Si", "Si", "Si", "Si", "Si", "Si", "Si", "Si", "Si", "Si", "Si", "Si", "Si", "Si", "Si", "Si", "Si", "Si", "Si", "Si", "Si", "Si", "Si", "Si", "Si", "Si", "Si", "Si", "Si", "Si", "Si", "Si", "Si", "Si", "Si", "Si", "Si", "Si", "Si", "Si", "Si", "Si", "Si", "Si", "Si", "Si", "Si", "Si", "Si", "Si", "Si", "Si", "Si", "Si", "Si", "Si", "Si", "Si", "Si", "Si", "Si", "Si", "Si", "Si", "Si", "Si", "Si", "Si", "Si", "Si", "Si", "Si", "Si", "Si", "Si", "Si", "Si", "Si", "Si", "Si", "Si", "Si", "Si", "Si", "Si", "Si", "Si", "Si", "Si", "Si", "Si", "Si", "Si", "Si", "Si", "Si", "Si", "Si", "Si", "Si", "Si", "Pt", "Si", "Si", "Si", "Pt", "Si", "Si", "Si", "Si", "Pt", "Pt", "Pt", "Si", "Si", "Si", "Pt", "Pt", "Pt", "Pt", "Er", "Pt", "Er", "Er", "Er", "Pt", "Pt", "Si", "Pt", "Si", "Si", "Pt", "Pt", "Pt", "Er", "Pt", "Er", "Pt", "Er", "Er", "Pt", "Pt", "Pt", "Pt", "Pt", "Pt", "Pt", "Pt", "Pt", "Pt", "Pt", "Pt", "Pt", "Pt", "Er", "Er", "Er", "Er", "Pt", "Pt", "Pt", "Pt", "Pt", "Pt", "Pt", "Pt", "Pt", "Pt", "Pt", "Pt", "Er", "Er", "Er", "Er", "Pt", "Pt", "Pt", "Pt"], "cartesian_positions_angstrom": [[1.038, 2.542, -17.837], [10.949, 0.176, -17.746], [3.736, 2.619, -17.832], [5.179, 5.167, -17.798], [8.0, 5.174, -17.678], [5.139, 0.184, -17.65], [7.988, 0.252, -17.696], [9.365, 2.622, -17.73], [6.582, 2.676, -17.767], [3.826, 7.585, -17.668], [0.812, 7.579, -17.598], [2.34, 5.091, -17.487], [-0.571, 5.143, -17.598], [6.589, 7.638, -17.553], [2.29, 0.087, -17.557], [-2.001, 7.617, -17.506], [-0.43, 3.093, -16.185], [2.431, 7.645, -15.766], [4.986, 3.501, -15.69], [3.647, 9.618, -15.405], [0.867, 9.366, -15.324], [-2.142, 4.383, -15.284], [2.198, 1.787, -15.252], [-3.4, 6.885, -15.109], [-5.098, 9.134, -15.126], [5.257, 6.384, -15.127], [-2.006, 9.299, -15.054], [-0.429, 6.648, -15.043], [7.678, 2.089, -15.047], [2.36, 5.964, -14.167], [-0.621, 2.017, -14.036], [3.715, 4.06, -13.826], [4.616, 1.766, -13.62], [4.85, 9.769, -13.483], [-3.583, 8.589, -13.485], [8.167, 5.179, -13.484], [-0.345, 9.609, -13.406], [1.366, 3.656, -13.073], [6.131, 4.021, -13.062], [1.942, 5.618, -11.688], [-0.075, 2.219, -11.652], [7.609, 2.355, -11.603], [-2.082, 5.507, -11.456], [3.982, 8.978, -11.431], [3.959, 2.047, -11.352], [0.018, 8.836, -11.272], [5.796, 5.514, -11.257], [-3.788, 8.838, -11.191], [-0.029, 6.559, -10.751], [7.734, 0.094, -10.757], [3.845, 6.705, -10.752], [2.024, 3.307, -10.753], [9.572, 3.298, -10.677], [0.083, 0.094, -10.548], [5.761, 3.276, -10.48], [7.674, 6.623, -10.44], [-1.866, 9.916, -10.403], [1.921, 3.34, -8.343], [-0.003, 6.63, -8.337], [7.72, 0.02, -8.341], [3.835, 6.685, -8.339], [9.616, 3.321, -8.298], [0.03, 0.037, -8.21], [5.766, 3.334, -8.15], [7.683, 6.659, -8.134], [-1.909, 9.98, -8.108], [1.913, 7.782, -7.516], [0.002, 4.428, -7.492], [3.824, 4.469, -7.486], [9.618, 1.119, -7.466], [5.744, 7.79, -7.46], [5.81, 1.101, -7.443], [1.941, 1.149, -7.442], [7.711, 4.424, -7.439], [-1.898, 7.74, -7.438], [7.693, 4.442, -5.104], [5.77, 7.773, -5.104], [9.616, 1.11, -5.104], [0.0, 4.442, -5.104], [-1.923, 7.773, -5.104], [1.923, 1.11, -5.104], [3.846, 4.442, -5.104], [1.923, 7.773, -5.104], [5.77, 1.11, -5.104], [-1.923, 5.552, -4.318], [-3.846, 8.883, -4.318], [0.0, 2.221, -4.318], [1.923, 5.552, -4.318], [0.0, 8.883, -4.318], [3.846, 2.221, -4.318], [5.77, 5.552, -4.318], [3.846, 8.883, -4.318], [7.693, 2.221, -4.318], [-1.923, 5.552, -1.963], [-3.846, 8.883, -1.963], [0.0, 2.221, -1.963], [1.923, 5.552, -1.963], [0.0, 8.883, -1.963], [3.846, 2.221, -1.963], [5.77, 5.552, -1.963], [3.846, 8.883, -1.963], [7.693, 2.221, -1.963], [0.0, 6.662, -1.178], [-1.923, 9.993, -1.178], [1.923, 3.331, -1.178], [3.846, 6.662, -1.178], [1.923, 9.993, -1.178], [5.77, 3.331, -1.178], [-3.846, 6.662, -1.178], [0.0, 0.0, -1.178], [-1.923, 3.331, -1.178], [0.0, 6.662, 1.178], [-1.923, 9.993, 1.178], [1.923, 3.331, 1.178], [3.846, 6.662, 1.178], [1.923, 9.993, 1.178], [5.77, 3.331, 1.178], [-3.846, 6.662, 1.178], [5.77, 9.993, 1.178], [-1.923, 3.331, 1.178], [1.923, 7.773, 1.963], [5.77, 1.11, 1.963], [3.846, 4.442, 1.963], [5.77, 7.773, 1.963], [9.616, 1.11, 1.963], [7.693, 4.442, 1.963], [-1.923, 7.773, 1.963], [1.923, 1.11, 1.963], [0.0, 4.442, 1.963], [1.923, 7.773, 4.318], [5.77, 1.11, 4.318], [3.846, 4.442, 4.318], [5.77, 7.773, 4.318], [9.616, 1.11, 4.318], [7.693, 4.442, 4.318], [-1.923, 7.773, 4.318], [1.923, 1.11, 4.318], [0.0, 4.442, 4.318], [3.846, 8.883, 5.104], [7.693, 2.221, 5.104], [5.77, 5.552, 5.104], [-3.846, 8.883, 5.104], [0.0, 2.221, 5.104], [-1.923, 5.552, 5.104], [0.0, 8.883, 5.104], [3.846, 2.221, 5.104], [1.923, 5.552, 5.104], [-3.826, 8.817, 7.412], [-1.948, 5.584, 7.424], [3.93, 8.891, 7.444], [0.027, 8.889, 7.461], [3.797, 2.2, 7.476], [7.709, 2.21, 7.48], [5.696, 5.516, 7.49], [0.0, 2.242, 7.479], [1.807, 5.616, 7.537], [-1.933, 9.947, 8.204], [5.756, 3.266, 8.222], [1.997, 9.968, 8.223], [3.775, 6.691, 8.279], [0.117, 0.017, 8.244], [7.641, 6.596, 8.251], [-1.933, 3.382, 8.251], [1.896, 3.362, 8.275], [-0.158, 6.752, 8.435], [-2.306, 9.386, 10.46], [2.505, 9.361, 10.461], [-4.793, 9.837, 10.474], [-1.973, 4.171, 10.488], [3.419, 7.119, 10.568], [-3.346, 6.357, 10.547], [5.737, 3.123, 10.564], [1.61, 3.196, 10.617], [-1.055, 7.254, 10.723], [5.658, 7.808, 10.998], [4.621, 5.128, 11.145], [0.24, 9.212, 11.342], [1.228, 6.577, 11.346], [4.686, 1.238, 11.524], [-0.018, 4.591, 11.648], [0.263, 1.626, 11.765], [7.541, 4.058, 11.797], [3.482, 3.269, 12.06], [9.513, 0.674, 12.066], [6.554, 6.137, 12.429], [9.41, 2.978, 12.761], [2.263, 8.826, 12.926], [5.392, 8.969, 12.997], [2.423, 0.512, 13.412], [-0.803, 8.947, 13.452], [6.708, 1.503, 13.579], [-2.35, 6.447, 13.598], [3.629, 6.264, 13.693], [0.679, 6.419, 13.685], [1.922, 3.672, 13.768], [-0.369, 4.201, 14.147], [-0.441, 1.292, 14.527], [6.391, 5.059, 14.586], [3.51, 9.839, 14.753], [4.808, 0.7, 15.765], [-2.405, 8.306, 15.828], [6.308, 3.135, 15.984], [6.221, 8.349, 15.863], [-0.929, 5.702, 16.031], [0.538, 8.232, 15.963], [1.993, 5.666, 16.114], [9.169, 3.099, 16.03], [3.469, 3.173, 16.054], [1.852, 0.791, 16.129], [0.515, 3.161, 16.178], [7.64, 0.739, 16.198], [7.89, 5.844, 16.159], [4.824, 5.752, 16.205], [3.398, 8.057, 16.216], [1.968, 7.407, 18.505], [4.925, 2.361, 18.454], [-3.784, 7.467, 18.391], [-0.876, 2.392, 18.509], [-0.88, 7.405, 18.371], [2.009, 2.399, 18.504], [4.947, 7.421, 18.492], [7.795, 2.376, 18.514], [-2.298, 9.897, 18.405], [0.559, 4.905, 18.528], [3.507, 9.896, 18.512], [6.368, 4.875, 18.511], [0.575, 9.866, 18.504], [3.448, 4.847, 18.499], [-5.198, 9.896, 18.507], [-2.3, 4.837, 18.436], [-0.866, 9.066, 20.836], [2.013, 4.051, 20.884], [4.929, 9.035, 20.981], [7.793, 4.021, 20.866], [-3.759, 9.053, 20.889], [-0.896, 4.044, 20.885], [2.035, 9.049, 20.925], [4.903, 4.012, 20.822], [0.576, 1.556, 20.908], [-2.309, 6.56, 20.731], [6.359, 1.522, 20.944], [3.456, 6.552, 20.84], [3.47, 1.544, 20.863], [0.562, 6.599, 20.851], [9.24, 1.538, 20.946], [6.356, 6.598, 20.836]]}, "structure_relaxed_in_r2scan": {"lattice_angstrom": [[11.539, 0.0, 0.0], [-5.77, 9.993, 0.0], [-7.52, 3.036, 40.78]], "species": ["Pt", "Er", "Pt", "Pt", "Er", "Er", "Pt", "Pt", "Pt", "Pt", "Pt", "Er", "Pt", "Pt", "Pt", "Pt", "Si", "Si", "Pt", "Pt", "Pt", "Pt", "Er", "Pt", "Pt", "Er", "Pt", "Er", "Er", "Pt", "Pt", "Si", "Pt", "Si", "Si", "Si", "Si", "Pt", "Pt", "Si", "Si", "Si", "Si", "Si", "Si", "Si", "Si", "Si", "Si", "Si", "Si", "Si", "Si", "Si", "Si", "Si", "Si", "Si", "Si", "Si", "Si", "Si", "Si", "Si", "Si", "Si", "Si", "Si", "Si", "Si", "Si", "Si", "Si", "Si", "Si", "Si", "Si", "Si", "Si", "Si", "Si", "Si", "Si", "Si", "Si", "Si", "Si", "Si", "Si", "Si", "Si", "Si", "Si", "Si", "Si", "Si", "Si", "Si", "Si", "Si", "Si", "Si", "Si", "Si", "Si", "Si", "Si", "Si", "Si", "Si", "Si", "Si", "Si", "Si", "Si", "Si", "Si", "Si", "Si", "Si", "Si", "Si", "Si", "Si", "Si", "Si", "Si", "Si", "Si", "Si", "Si", "Si", "Si", "Si", "Si", "Si", "Si", "Si", "Si", "Si", "Si", "Si", "Si", "Si", "Si", "Si", "Si", "Si", "Si", "Si", "Si", "Si", "Si", "Si", "Si", "Si", "Si", "Si", "Si", "Si", "Si", "Si", "Si", "Si", "Si", "Si", "Si", "Si", "Si", "Pt", "Si", "Si", "Si", "Pt", "Si", "Si", "Si", "Si", "Pt", "Pt", "Pt", "Si", "Si", "Si", "Pt", "Pt", "Pt", "Pt", "Er", "Pt", "Er", "Er", "Er", "Pt", "Pt", "Si", "Pt", "Si", "Si", "Pt", "Pt", "Pt", "Er", "Pt", "Er", "Pt", "Er", "Er", "Pt", "Pt", "Pt", "Pt", "Pt", "Pt", "Pt", "Pt", "Pt", "Pt", "Pt", "Pt", "Pt", "Pt", "Er", "Er", "Er", "Er", "Pt", "Pt", "Pt", "Pt", "Pt", "Pt", "Pt", "Pt", "Pt", "Pt", "Pt", "Pt", "Er", "Er", "Er", "Er", "Pt", "Pt", "Pt", "Pt"], "cartesian_positions_angstrom": [[1.017, 2.615, -17.77], [10.97, 0.21, -17.696], [3.752, 2.667, -17.786], [5.207, 5.187, -17.738], [8.038, 5.21, -17.673], [5.162, 0.223, -17.642], [8.003, 0.284, -17.663], [9.407, 2.67, -17.655], [6.601, 2.722, -17.699], [3.821, 7.644, -17.609], [0.854, 7.636, -17.573], [2.358, 5.14, -17.52], [-0.547, 5.155, -17.564], [6.604, 7.668, -17.52], [2.309, 0.125, -17.55], [-1.975, 7.646, -17.475], [-0.397, 3.117, -16.073], [2.43, 7.637, -15.703], [4.98, 3.536, -15.651], [3.649, 9.628, -15.398], [0.865, 9.397, -15.302], [-2.142, 4.42, -15.266], [2.26, 1.794, -15.29], [-3.432, 6.856, -15.104], [-5.102, 9.181, -15.114], [5.277, 6.414, -15.187], [-2.016, 9.29, -15.119], [-0.432, 6.683, -15.164], [7.706, 2.106, -15.128], [2.398, 6.02, -14.058], [-0.539, 1.874, -14.028], [3.711, 4.083, -13.835], [4.622, 1.732, -13.654], [4.798, 9.649, -13.45], [-3.564, 8.582, -13.496], [8.145, 5.169, -13.452], [-0.413, 9.544, -13.413], [1.386, 3.627, -13.196], [6.145, 3.93, -13.021], [1.918, 5.546, -11.626], [-0.08, 2.201, -11.65], [7.588, 2.353, -11.543], [-2.096, 5.493, -11.438], [3.967, 8.944, -11.372], [3.929, 2.041, -11.377], [0.002, 8.823, -11.269], [5.771, 5.502, -11.266], [-3.79, 8.836, -11.197], [-0.051, 6.548, -10.761], [7.721, 0.082, -10.758], [3.818, 6.672, -10.745], [1.979, 3.279, -10.762], [9.575, 3.283, -10.675], [0.072, 0.09, -10.538], [5.719, 3.262, -10.467], [7.655, 6.617, -10.446], [-1.875, 9.918, -10.409], [1.914, 3.324, -8.345], [-0.012, 6.62, -8.343], [7.716, 0.019, -8.344], [3.828, 6.67, -8.332], [9.617, 3.312, -8.299], [0.033, 0.027, -8.199], [5.754, 3.336, -8.134], [7.673, 6.661, -8.133], [-1.916, 9.979, -8.11], [1.903, 7.777, -7.524], [-0.0, 4.421, -7.493], [3.805, 4.462, -7.481], [9.615, 1.112, -7.467], [5.734, 7.782, -7.459], [5.806, 1.095, -7.447], [1.936, 1.144, -7.435], [7.712, 4.422, -7.445], [-1.902, 7.737, -7.442], [7.693, 4.442, -5.104], [5.77, 7.773, -5.104], [9.616, 1.11, -5.104], [0.0, 4.442, -5.104], [-1.923, 7.773, -5.104], [1.923, 1.11, -5.104], [3.846, 4.442, -5.104], [1.923, 7.773, -5.104], [5.77, 1.11, -5.104], [-1.923, 5.552, -4.318], [-3.846, 8.883, -4.318], [0.0, 2.221, -4.318], [1.923, 5.552, -4.318], [0.0, 8.883, -4.318], [3.846, 2.221, -4.318], [5.77, 5.552, -4.318], [3.846, 8.883, -4.318], [7.693, 2.221, -4.318], [-1.923, 5.552, -1.963], [-3.846, 8.883, -1.963], [0.0, 2.221, -1.963], [1.923, 5.552, -1.963], [0.0, 8.883, -1.963], [3.846, 2.221, -1.963], [5.77, 5.552, -1.963], [3.846, 8.883, -1.963], [7.693, 2.221, -1.963], [0.0, 6.662, -1.178], [-1.923, 9.993, -1.178], [1.923, 3.331, -1.178], [3.846, 6.662, -1.178], [1.923, 9.993, -1.178], [5.77, 3.331, -1.178], [-3.846, 6.662, -1.178], [0.0, 0.0, -1.178], [-1.923, 3.331, -1.178], [0.0, 6.662, 1.178], [-1.923, 9.993, 1.178], [1.923, 3.331, 1.178], [3.846, 6.662, 1.178], [1.923, 9.993, 1.178], [5.77, 3.331, 1.178], [-3.846, 6.662, 1.178], [5.77, 9.993, 1.178], [-1.923, 3.331, 1.178], [1.923, 7.773, 1.963], [5.77, 1.11, 1.963], [3.846, 4.442, 1.963], [5.77, 7.773, 1.963], [9.616, 1.11, 1.963], [7.693, 4.442, 1.963], [-1.923, 7.773, 1.963], [1.923, 1.11, 1.963], [0.0, 4.442, 1.963], [1.923, 7.773, 4.318], [5.77, 1.11, 4.318], [3.846, 4.442, 4.318], [5.77, 7.773, 4.318], [9.616, 1.11, 4.318], [7.693, 4.442, 4.318], [-1.923, 7.773, 4.318], [1.923, 1.11, 4.318], [0.0, 4.442, 4.318], [3.846, 8.883, 5.104], [7.693, 2.221, 5.104], [5.77, 5.552, 5.104], [-3.846, 8.883, 5.104], [0.0, 2.221, 5.104], [-1.923, 5.552, 5.104], [0.0, 8.883, 5.104], [3.846, 2.221, 5.104], [1.923, 5.552, 5.104], [-3.804, 8.822, 7.419], [-1.927, 5.578, 7.416], [3.945, 8.886, 7.455], [0.049, 8.9, 7.467], [3.819, 2.199, 7.482], [7.735, 2.204, 7.484], [5.715, 5.514, 7.487], [0.022, 2.235, 7.476], [1.832, 5.633, 7.543], [-1.905, 9.953, 8.221], [5.782, 3.264, 8.215], [2.012, 9.972, 8.26], [3.816, 6.688, 8.277], [0.134, 0.011, 8.257], [7.662, 6.59, 8.244], [-1.906, 3.384, 8.257], [1.916, 3.375, 8.249], [-0.142, 6.76, 8.414], [-2.263, 9.348, 10.489], [2.558, 9.346, 10.507], [-4.754, 9.813, 10.493], [-1.933, 4.194, 10.481], [3.457, 7.081, 10.583], [-3.324, 6.327, 10.544], [5.756, 3.12, 10.562], [1.633, 3.21, 10.583], [-1.01, 7.197, 10.724], [5.667, 7.827, 11.06], [4.567, 5.064, 11.154], [0.245, 9.183, 11.416], [1.275, 6.556, 11.355], [4.725, 1.219, 11.526], [0.024, 4.555, 11.681], [0.316, 1.646, 11.749], [7.586, 4.006, 11.794], [3.452, 3.187, 12.088], [9.544, 0.668, 12.118], [6.561, 6.076, 12.394], [9.475, 2.976, 12.75], [2.21, 8.904, 12.982], [5.422, 8.982, 13.063], [2.418, 0.546, 13.436], [-0.858, 8.996, 13.531], [6.656, 1.502, 13.629], [-2.396, 6.53, 13.649], [3.578, 6.307, 13.697], [0.615, 6.501, 13.657], [1.936, 3.705, 13.771], [-0.371, 4.261, 14.155], [-0.426, 1.339, 14.5], [6.347, 5.05, 14.546], [3.561, 9.867, 14.741], [4.813, 0.724, 15.831], [-2.428, 8.304, 15.857], [6.304, 3.162, 15.966], [6.237, 8.338, 15.928], [-0.963, 5.727, 15.997], [0.489, 8.235, 15.998], [1.966, 5.683, 16.042], [9.168, 3.12, 16.046], [3.449, 3.179, 16.044], [1.832, 0.8, 16.095], [0.511, 3.188, 16.149], [7.668, 0.716, 16.156], [7.835, 5.818, 16.118], [4.804, 5.748, 16.145], [3.373, 8.083, 16.162], [1.949, 7.401, 18.433], [4.902, 2.363, 18.374], [-3.804, 7.464, 18.334], [-0.9, 2.38, 18.433], [-0.91, 7.401, 18.333], [1.991, 2.4, 18.428], [4.907, 7.421, 18.419], [7.769, 2.382, 18.444], [-2.334, 9.895, 18.378], [0.533, 4.908, 18.46], [3.478, 9.897, 18.463], [6.334, 4.883, 18.456], [0.55, 9.871, 18.439], [3.419, 4.863, 18.416], [-5.24, 9.896, 18.449], [-2.326, 4.852, 18.371], [-0.9, 9.072, 20.752], [1.984, 4.052, 20.795], [4.889, 9.037, 20.875], [7.754, 4.028, 20.766], [-3.797, 9.06, 20.807], [-0.925, 4.063, 20.774], [2.014, 9.057, 20.812], [4.874, 4.016, 20.736], [0.544, 1.563, 20.794], [-2.349, 6.567, 20.647], [6.327, 1.526, 20.832], [3.42, 6.553, 20.737], [3.439, 1.553, 20.777], [0.528, 6.592, 20.757], [9.213, 1.545, 20.834], [6.316, 6.601, 20.73]]}}, {"contact_face": "(111)", "contact_strains_percent": [2.2, 2.2], "area_angstrom2": 89.7, "formula": "Er18Pt54Si99", "electron_barrier_eV": 0.59, "hole_barrier_eV": 0.53, "interface_energy_J_per_m2": 0.02, "depth_of_the_deepest_atom_whose_bonding_differs_from_the_bulks_angstrom": 3.9, "k_mesh": [4, 4, 1], "largest_force_eV_per_angstrom": 0.091, "relaxation_settled": true, "thickest_mixed_layer_angstrom": 5.1, "contact_atoms": 72, "contact_atoms_over_3.6_angstrom_from_the_semiconductors": 31, "structure_from_the_learned_potential": {"lattice_angstrom": [[-1.923, 9.993, 0.0], [-7.693, -6.662, 0.0], [2.637, 2.72, 36.425]], "species": ["Pt", "Er", "Pt", "Er", "Pt", "Er", "Pt", "Pt", "Pt", "Pt", "Pt", "Pt", "Si", "Si", "Pt", "Pt", "Er", "Pt", "Er", "Pt", "Er", "Si", "Si", "Pt", "Pt", "Si", "Pt", "Pt", "Si", "Si", "Si", "Pt", "Si", "Si", "Si", "Si", "Si", "Si", "Si", "Si", "Si", "Si", "Si", "Si", "Si", "Si", "Si", "Si", "Si", "Si", "Si", "Si", "Si", "Si", "Si", "Si", "Si", "Si", "Si", "Si", "Si", "Si", "Si", "Si", "Si", "Si", "Si", "Si", "Si", "Si", "Si", "Si", "Si", "Si", "Si", "Si", "Si", "Si", "Si", "Si", "Si", "Si", "Si", "Si", "Si", "Si", "Si", "Si", "Si", "Si", "Si", "Si", "Si", "Si", "Si", "Si", "Si", "Si", "Si", "Si", "Si", "Si", "Si", "Si", "Si", "Si", "Si", "Si", "Si", "Si", "Si", "Si", "Si", "Si", "Si", "Si", "Pt", "Si", "Si", "Si", "Si", "Si", "Er", "Pt", "Si", "Pt", "Pt", "Pt", "Pt", "Er", "Pt", "Er", "Pt", "Pt", "Pt", "Pt", "Pt", "Pt", "Pt", "Er", "Pt", "Pt", "Er", "Er", "Pt", "Pt", "Si", "Pt", "Pt", "Pt", "Pt", "Pt", "Pt", "Pt", "Pt", "Pt", "Er", "Er", "Er", "Pt", "Pt", "Pt", "Pt", "Pt", "Pt", "Pt", "Pt", "Pt", "Er", "Er", "Er"], "cartesian_positions_angstrom": [[-2.545, -0.264, -14.85], [-4.635, 1.773, -14.73], [-1.671, 2.307, -14.911], [-2.739, 7.316, -14.678], [-8.341, -1.485, -14.894], [-6.52, -3.823, -14.685], [-5.66, -0.979, -14.781], [-5.6, 6.799, -14.613], [-3.79, 4.678, -14.856], [-9.424, 3.427, -14.566], [-7.525, 1.122, -14.648], [-6.486, 4.075, -14.387], [-1.921, 4.07, -13.346], [-3.909, -1.218, -13.235], [-9.238, 1.615, -12.282], [-4.017, 3.561, -12.458], [-1.553, 1.085, -12.367], [-8.187, 4.339, -12.11], [-7.158, -0.843, -12.298], [-6.481, 2.022, -12.296], [-5.682, 5.976, -11.841], [-7.037, -3.711, -11.107], [-3.573, 8.32, -11.029], [-3.682, -0.479, -10.939], [-1.517, 3.714, -10.976], [-4.48, 1.674, -11.111], [-5.425, -2.362, -10.288], [-3.071, 6.144, -10.583], [-6.588, 3.423, -10.363], [-7.773, 1.279, -10.32], [-9.268, 3.126, -10.304], [-4.22, 3.713, -9.806], [-3.784, -2.215, -7.512], [-3.811, -0.049, -8.487], [-1.873, 3.345, -8.521], [-3.765, 6.664, -8.383], [-5.783, -3.284, -8.197], [-7.672, 0.094, -8.264], [-5.771, 3.283, -8.039], [-7.722, -6.606, -8.056], [-1.993, 1.178, -7.51], [-3.716, 4.506, -7.46], [-7.735, -2.178, -7.505], [-5.691, 1.029, -7.448], [-1.924, 7.789, -7.428], [-7.688, 4.492, -7.424], [-7.693, -2.221, -5.104], [-1.923, 7.773, -5.104], [-5.77, 1.11, -5.104], [-7.693, 4.442, -5.104], [-1.923, 1.11, -5.104], [-3.846, 4.442, -5.104], [-3.846, -2.221, -5.104], [-5.77, -1.11, -4.318], [-7.693, 2.221, -4.318], [-3.846, 2.221, -4.318], [-5.77, 5.552, -4.318], [-7.693, -4.442, -4.318], [-1.923, 5.552, -4.318], [-1.923, -1.11, -4.318], [-5.77, -1.11, -1.963], [-7.693, 2.221, -1.963], [-3.846, 2.221, -1.963], [-5.77, 5.552, -1.963], [-7.693, -4.442, -1.963], [-1.923, 5.552, -1.963], [-1.923, -1.11, -1.963], [-3.846, 0.0, -1.178], [-5.77, 3.331, -1.178], [-1.923, 3.331, -1.178], [-3.846, 6.662, -1.178], [-5.77, -3.331, -1.178], [-7.693, 0.0, -1.178], [-1.923, 9.993, -1.178], [-3.846, 0.0, 1.178], [-5.77, 3.331, 1.178], [-1.923, 3.331, 1.178], [-3.846, 6.662, 1.178], [-5.77, -3.331, 1.178], [-7.693, 0.0, 1.178], [-1.923, 9.993, 1.178], [-1.923, 1.11, 1.963], [-3.846, 4.442, 1.963], [-7.693, -2.221, 1.963], [-1.923, 7.773, 1.963], [-3.846, -2.221, 1.963], [-5.77, 1.11, 1.963], [-7.693, 4.442, 1.963], [-1.923, 1.11, 4.318], [-3.846, 4.442, 4.318], [-7.693, -2.221, 4.318], [-1.923, 7.773, 4.318], [-3.846, -2.221, 4.318], [-5.77, 1.11, 4.318], [-7.693, 4.442, 4.318], [-7.693, -4.442, 5.104], [-1.923, 5.552, 5.104], [-5.77, -1.11, 5.104], [-7.693, 2.221, 5.104], [-1.923, -1.11, 5.104], [-3.846, 2.221, 5.104], [-5.77, 5.552, 5.104], [-5.766, -1.082, 7.409], [-7.718, -4.444, 7.45], [-1.925, 5.534, 7.412], [-1.916, -1.061, 7.474], [-7.703, 2.232, 7.448], [-3.914, 2.183, 7.53], [-5.755, 5.54, 7.55], [-5.83, -3.28, 8.202], [-7.695, -0.01, 8.192], [-1.968, 3.316, 8.242], [-7.664, -6.636, 8.289], [-3.739, 6.746, 8.282], [-3.867, -0.066, 8.343], [-5.832, 3.277, 8.439], [-8.499, -1.098, 10.072], [-6.598, -2.727, 10.377], [-8.754, 3.37, 10.516], [-2.71, 7.081, 10.51], [-2.034, 3.501, 10.609], [-3.95, -0.556, 10.688], [-5.662, 5.894, 10.65], [-6.399, 3.224, 10.72], [-4.192, 3.076, 11.44], [-6.289, -4.793, 11.872], [-2.446, -1.852, 11.908], [-3.158, 5.229, 11.941], [-5.238, -2.02, 12.108], [-7.169, 0.212, 12.093], [-1.767, 8.593, 12.171], [-1.502, 1.034, 12.218], [-8.079, -2.844, 12.267], [-4.391, 0.958, 12.369], [-4.725, 3.423, 13.758], [-3.722, 6.832, 14.252], [-5.01, -3.77, 14.266], [-6.845, -1.55, 14.492], [-7.772, -4.432, 14.51], [-7.683, 3.378, 14.375], [-8.666, 0.637, 14.563], [-0.954, -0.479, 14.599], [-2.023, 4.455, 14.597], [-3.858, -1.078, 14.621], [-2.845, 1.613, 14.664], [-5.89, 1.072, 14.643], [-5.065, 5.226, 15.276], [-3.54, -2.766, 16.962], [-1.654, 2.824, 16.942], [-7.41, 1.784, 16.889], [-2.584, 0.01, 16.978], [-8.384, -1.037, 16.886], [-6.523, 4.479, 16.972], [-5.469, -0.542, 16.934], [-3.497, 5.053, 17.049], [-7.375, -6.024, 16.891], [-6.47, -3.251, 16.875], [-4.539, 2.288, 16.9], [-2.589, 7.849, 16.949], [-6.099, -4.917, 19.322], [-4.175, 0.578, 19.256], [-2.286, 6.183, 19.342], [-5.12, -2.164, 19.286], [-3.264, 3.394, 19.319], [-9.004, 2.332, 19.296], [-8.084, -2.671, 19.234], [-6.154, 2.892, 19.297], [-2.252, -1.6, 19.386], [-1.294, 1.179, 19.284], [-7.104, 0.105, 19.203], [-5.14, 5.646, 19.49]]}, "structure_relaxed_in_r2scan": {"lattice_angstrom": [[-1.923, 9.993, 0.0], [-7.693, -6.662, 0.0], [2.68, 2.625, 36.239]], "species": ["Pt", "Er", "Pt", "Er", "Pt", "Er", "Pt", "Pt", "Pt", "Pt", "Pt", "Pt", "Si", "Si", "Pt", "Pt", "Er", "Pt", "Er", "Pt", "Er", "Si", "Si", "Pt", "Pt", "Si", "Pt", "Pt", "Si", "Si", "Si", "Pt", "Si", "Si", "Si", "Si", "Si", "Si", "Si", "Si", "Si", "Si", "Si", "Si", "Si", "Si", "Si", "Si", "Si", "Si", "Si", "Si", "Si", "Si", "Si", "Si", "Si", "Si", "Si", "Si", "Si", "Si", "Si", "Si", "Si", "Si", "Si", "Si", "Si", "Si", "Si", "Si", "Si", "Si", "Si", "Si", "Si", "Si", "Si", "Si", "Si", "Si", "Si", "Si", "Si", "Si", "Si", "Si", "Si", "Si", "Si", "Si", "Si", "Si", "Si", "Si", "Si", "Si", "Si", "Si", "Si", "Si", "Si", "Si", "Si", "Si", "Si", "Si", "Si", "Si", "Si", "Si", "Si", "Si", "Si", "Si", "Pt", "Si", "Si", "Si", "Si", "Si", "Er", "Pt", "Si", "Pt", "Pt", "Pt", "Pt", "Er", "Pt", "Er", "Pt", "Pt", "Pt", "Pt", "Pt", "Pt", "Pt", "Er", "Pt", "Pt", "Er", "Er", "Pt", "Pt", "Si", "Pt", "Pt", "Pt", "Pt", "Pt", "Pt", "Pt", "Pt", "Pt", "Er", "Er", "Er", "Pt", "Pt", "Pt", "Pt", "Pt", "Pt", "Pt", "Pt", "Pt", "Er", "Er", "Er"], "cartesian_positions_angstrom": [[-2.555, -0.155, -14.806], [-4.663, 1.871, -14.737], [-1.727, 2.481, -14.81], [-2.735, 7.415, -14.693], [-8.343, -1.417, -14.818], [-6.528, -3.762, -14.672], [-5.619, -0.936, -14.733], [-5.603, 6.89, -14.572], [-3.773, 4.784, -14.79], [-9.427, 3.498, -14.521], [-7.505, 1.201, -14.588], [-6.535, 4.114, -14.423], [-1.905, 4.255, -13.201], [-3.871, -1.128, -13.189], [-9.191, 1.644, -12.288], [-3.993, 3.597, -12.447], [-1.525, 1.2, -12.355], [-8.155, 4.407, -12.079], [-7.061, -0.768, -12.314], [-6.425, 2.08, -12.255], [-5.638, 6.006, -11.875], [-6.975, -3.662, -11.014], [-3.558, 8.436, -11.085], [-3.658, -0.385, -10.942], [-1.456, 3.728, -10.889], [-4.398, 1.788, -11.03], [-5.338, -2.318, -10.258], [-3.077, 6.262, -10.624], [-6.545, 3.48, -10.364], [-7.78, 1.271, -10.349], [-9.268, 3.169, -10.339], [-4.234, 3.898, -9.793], [-3.783, -2.26, -7.513], [-3.832, -0.089, -8.472], [-1.876, 3.297, -8.472], [-3.777, 6.6, -8.376], [-5.79, -3.312, -8.198], [-7.677, 0.063, -8.263], [-5.799, 3.261, -8.06], [-7.728, -6.647, -8.073], [-2.002, 1.133, -7.507], [-3.713, 4.454, -7.438], [-7.739, -2.21, -7.5], [-5.696, 1.01, -7.453], [-1.935, 7.752, -7.438], [-7.699, 4.475, -7.422], [-7.693, -2.221, -5.104], [-1.923, 7.773, -5.104], [-5.77, 1.11, -5.104], [-7.693, 4.442, -5.104], [-1.923, 1.11, -5.104], [-3.846, 4.442, -5.104], [-3.846, -2.221, -5.104], [-5.77, -1.11, -4.318], [-7.693, 2.221, -4.318], [-3.846, 2.221, -4.318], [-5.77, 5.552, -4.318], [-7.693, -4.442, -4.318], [-1.923, 5.552, -4.318], [-1.923, -1.11, -4.318], [-5.77, -1.11, -1.963], [-7.693, 2.221, -1.963], [-3.846, 2.221, -1.963], [-5.77, 5.552, -1.963], [-7.693, -4.442, -1.963], [-1.923, 5.552, -1.963], [-1.923, -1.11, -1.963], [-3.846, 0.0, -1.178], [-5.77, 3.331, -1.178], [-1.923, 3.331, -1.178], [-3.846, 6.662, -1.178], [-5.77, -3.331, -1.178], [-7.693, 0.0, -1.178], [-1.923, 9.993, -1.178], [-3.846, 0.0, 1.178], [-5.77, 3.331, 1.178], [-1.923, 3.331, 1.178], [-3.846, 6.662, 1.178], [-5.77, -3.331, 1.178], [-7.693, 0.0, 1.178], [-1.923, 9.993, 1.178], [-1.923, 1.11, 1.963], [-3.846, 4.442, 1.963], [-7.693, -2.221, 1.963], [-1.923, 7.773, 1.963], [-3.846, -2.221, 1.963], [-5.77, 1.11, 1.963], [-7.693, 4.442, 1.963], [-1.923, 1.11, 4.318], [-3.846, 4.442, 4.318], [-7.693, -2.221, 4.318], [-1.923, 7.773, 4.318], [-3.846, -2.221, 4.318], [-5.77, 1.11, 4.318], [-7.693, 4.442, 4.318], [-7.693, -4.442, 5.104], [-1.923, 5.552, 5.104], [-5.77, -1.11, 5.104], [-7.693, 2.221, 5.104], [-1.923, -1.11, 5.104], [-3.846, 2.221, 5.104], [-5.77, 5.552, 5.104], [-5.786, -1.088, 7.41], [-7.716, -4.46, 7.454], [-1.927, 5.54, 7.412], [-1.91, -1.072, 7.487], [-7.704, 2.223, 7.456], [-3.91, 2.199, 7.523], [-5.756, 5.545, 7.565], [-5.831, -3.285, 8.206], [-7.705, -0.015, 8.208], [-1.958, 3.317, 8.223], [-7.656, -6.645, 8.318], [-3.754, 6.727, 8.299], [-3.881, -0.057, 8.3], [-5.828, 3.293, 8.406], [-8.463, -0.998, 10.182], [-6.565, -2.693, 10.373], [-8.73, 3.336, 10.562], [-2.741, 7.1, 10.529], [-1.97, 3.532, 10.577], [-4.03, -0.522, 10.629], [-5.6, 5.894, 10.8], [-6.341, 3.282, 10.689], [-4.13, 3.071, 11.402], [-6.24, -4.824, 11.905], [-2.489, -1.736, 11.86], [-3.058, 5.207, 11.943], [-5.212, -2.03, 12.126], [-7.103, 0.224, 12.185], [-1.79, 8.558, 12.193], [-1.443, 1.087, 12.256], [-8.025, -2.807, 12.267], [-4.332, 0.974, 12.33], [-4.714, 3.521, 13.724], [-3.641, 6.881, 14.145], [-4.99, -3.755, 14.28], [-6.795, -1.529, 14.487], [-7.748, -4.417, 14.487], [-7.683, 3.399, 14.381], [-8.626, 0.658, 14.545], [-0.941, -0.468, 14.572], [-1.963, 4.478, 14.584], [-3.841, -1.06, 14.588], [-2.869, 1.658, 14.621], [-5.824, 1.144, 14.6], [-4.993, 5.34, 15.252], [-3.532, -2.738, 16.905], [-1.643, 2.826, 16.877], [-7.374, 1.802, 16.83], [-2.554, 0.01, 16.904], [-8.376, -1.015, 16.834], [-6.479, 4.495, 16.886], [-5.462, -0.542, 16.858], [-3.466, 5.036, 17.005], [-7.344, -6.003, 16.828], [-6.451, -3.247, 16.833], [-4.513, 2.276, 16.868], [-2.572, 7.848, 16.884], [-6.074, -4.917, 19.211], [-4.149, 0.562, 19.173], [-2.263, 6.194, 19.251], [-5.125, -2.173, 19.225], [-3.239, 3.356, 19.237], [-8.978, 2.342, 19.182], [-8.071, -2.656, 19.145], [-6.116, 2.88, 19.2], [-2.227, -1.608, 19.28], [-1.26, 1.177, 19.165], [-7.083, 0.115, 19.105], [-5.126, 5.632, 19.345]]}}], "notes_on_the_results": {"notes": ["in all of its cells the two crystals have mixed, so the interface isn't abrupt: the barrier there is that of the mixed layer found, and not of the contact's own crystal and face, and the interface energy includes the heat of that reaction, as far as this thin cell and short search let it go", "the search could add or remove atoms at the chemical potentials given, as if from a reservoir, and the interface energy includes what that gained; had the two crystals been their only source, with pure elements left over, the same cells would give −0.04 J/m², or less if those elements reacted in turn"]}, "run_times": ["structure search with the learned potential PET-MAD, 3 runs (171 to 246 atoms): 736 to 1,332 s each on 16 vCPUs (AMD EPYC).", "r²SCAN relaxation in our DFT code, 2 runs (171 to 185 atoms): 601 to 978 s each on 16 vCPUs (AMD EPYC, Intel Xeon).", "r²SCAN single point in our DFT code (185 atoms): 360 s on 60 vCPUs (AMD EPYC).", "r²SCAN relaxation in our DFT code (246 atoms): 246 s on 60 vCPUs (Intel Xeon).", "r²SCAN single point in our DFT code (246 atoms): 515 s on 60 vCPUs (Intel Xeon).", "r²SCAN single point in our DFT code (171 atoms): 557 s on 16 vCPUs (Intel Xeon)."]}